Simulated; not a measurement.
{"formula": "ZnGeAsP", "space_group": "I2_12_12_1", "property": "surface energy and band edges", "of": {"face": "(0 1 1)", "terminations": ["half a plane of Zn, with As at 0.58 Å beneath it as cut", "half a plane of Zn, with P at 0.70 Å beneath it as cut"]}, "method": {"name": "r²SCAN on a slab, with HSE06 for the band edges that are marked so", "program": "dft", "known_error": "We haven't tested such a face's values against measurement."}, "notes": ["The surface stress is rough: in our test on one face of a metal, it went from 0.8 to 1.9 N/m with the mesh and the thickness.", "The cut leaves half of one plane on each side, and a face that ends in a whole plane can have very different values.", "The cut breaks 5.9 Zn–P (2.37 Å), 2.9 Ge–As (2.42 Å) and 2.9 Zn–As (2.44 Å) bonds per nm², for the two new faces together.", "The slab's two sides differ, so its energy and stress are their means, and any pair of numbers is in the order of the terminations.", "The slab is bare and stoichiometric. A learned potential (PET-OMat) chose its cut and starting positions, from which r²SCAN relaxed it, with its middle held. A reconstruction may have been missed.", "The remaining notes are on the crystal's structure and ground state.", "The gap in r²SCAN is typically 20 to 30% too narrow, by our tests."], "caution": "Some of these results are doubtful; see the notes after them.", "values": {"mean_surface_energy_J_per_m2": 0.97, "ionisation_energy_eV": null, "electron_affinity_eV": null, "mean_tensile_surface_stress_averaged_over_directions_N_per_m": 0.7, "outer_atoms_move_out_from_slab_middle_A": [{"Zn": -0.8}, {"Zn": -0.84}]}, "structure": {"cell": {"a": 5.534, "b": 5.574, "c": 10.975}, "sites": [["Zn", "4c", 0, 0.25, 0.1166], ["Ge", "4c", 0, 0.25, 0.6223], ["As", "4a", 0.7533, 0, 0.25], ["P", "4b", 0.25, 0.992, 0]], "relaxed_in": "r²SCAN", "starting_structure": "a calculated one from the Materials Project", "slab": {"atoms": 80, "thickness_A": 24.9, "surface_cell": {"a": 6.75, "b": 10.33, "gamma": 77.7}}}, "ground_state": {"method": "r²SCAN", "program": "dft", "energy_above_hull_meV_per_atom": 7, "magnetic_order": "none"}, "notes_on_the_results": {"notes": ["Once relaxed, the slab seems to have an electric field inside, which tilts its levels from one face to the other. So its levels are unreliable, and aren't given as values.", "Relaxing forms new As–P bonds of 2.48 Å.", "It moves As atoms by up to 1.1 Å, so the values are of a face that has rearranged, and may no longer end as it was cut.", "The slab has no gap, because its faces have states of their own or charge passes between them. Moments or a larger reconstruction could open a gap and lower the energy.", "Another cut of this face gives 1.0 J/m², as the mean of its two sides.", "Another cut of this face gives 0.89 J/m², as the mean of its two sides.", "Another cut of this face gives 0.91 J/m²."]}, "run_times": {"this_property": ["The learned potential PET-OMat, first guess at the structure, which DFT may not use (8 atoms): 12 s on 4 vCPUs (Intel Xeon).", "The learned potential PET-OMat, screening and relaxations of candidate slabs, 3 runs (at most 128 atoms): from 45 s (1 face) to 2.6 min (14 faces) on 16 vCPUs (Intel Xeon), summing to 4.5 min.", "r²SCAN single point, 32 runs: from 18 s (16 atoms, 105 k-points) to 6.8 min (80 atoms, 54 k-points, cell with vacuum) on 16 vCPUs (AMD EPYC), summing to 51 min.", "r²SCAN single point, 8 runs: from 10 s (8 atoms, 63 k-points) to 55 s (16 atoms, 126 k-points) on 4 vCPUs (AMD EPYC), summing to 3.2 min.", "r²SCAN relaxation in a fixed cell, 14 runs (cell with vacuum): from 23 s (24 atoms, 9 k-points, 5 steps) to 7.5 min (80 atoms, 24 k-points, 6 steps) on 16 vCPUs (AMD EPYC), summing to 27 min.", "r²SCAN single point with band energies, 4 runs (cell with vacuum): from 87 s (40 atoms, 25 k-points, bands at 20 k-points) to 4.6 min (80 atoms, 15 k-points, bands at 17 k-points) on 16 vCPUs (AMD EPYC), summing to 11 min.", "r²SCAN single point with band energies, 2 runs (8 atoms, bands at 1 k-point): 8 s (48 k-points) and 12 s (5×5×5 k-mesh) on 4 vCPUs (AMD EPYC).", "HSE06 single point with band energies (8 atoms, 5×5×5 k-mesh, bands at 4 k-points): 42 s on 16 vCPUs (AMD EPYC).", "HSE06 single point, 6 runs (cell with vacuum): from 9.5 min (24 atoms, 9 k-points) to 3.4 h (48 atoms, 6 k-points) on 16 vCPUs (AMD EPYC), summing to 5.4 h.", "Together these used 112 vCPU-hours.", "These runs were for 7 cuts of its faces together."]}}